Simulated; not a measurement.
{"formula": "SrIrIn3Ga", "space_group": "Pmma", "property": "Mössbauer parameters", "of": {"nucleus": "193Ir"}, "method": {"name": "r²SCAN", "program": "dft", "known_error": "These runs use's own PAW data, which differ from the ground state's."}, "notes": ["Spin–orbit coupling is left out, which can move the gradients at and beside Ir and In. In our tests it moved some heavy elements' by next to nothing, and Bi's in Bi₂Se₃ by over half."], "caution": "Some of these results are doubtful; see the notes after them.", "structure": {"cell": {"a": 8.246, "b": 4.381, "c": 7.586}, "sites": [["Sr", "2e", 0.25, 0, 0.3976], ["Ir", "2e", 0.25, 0, 0.8317], ["In", "2f", 0.25, 0.5, 0.0691], ["In", "4j", 0.0632, 0.5, 0.6998], ["Ga", "2a", 0, 0, 0]], "relaxed_in": "r²SCAN", "starting_structure": "a calculated one from the Open Quantum Materials Database"}, "values": {"sites": {"Ir": {"isomer_shift_mm_per_s": -0.32, "quadrupole_splitting_mm_per_s": -0.26}}}, "ground_state": {"method": "r²SCAN", "program": "dft", "energy_above_hull_meV_per_atom": 0, "magnetic_order": "none"}, "notes_on_the_results": {"notes": ["The parameters are for atoms at rest. Velocities are for the γ ray of 73 keV. The splitting has the sign of eQVzz, for the ground level's tabulated quadrupole moment Q of +751 mb (Stone, IAEA, INDC(NDS)-0833, 2021).", "At Ir, a coarser mesh of k-points changes the quadrupole splitting by 0.09 mm/s.", "So its gradient, in 10²¹ V/m², isn't given as a value: Vzz = −1.68 along a and η = 0.28.", "By Löwdin's projections in the DFT code, Ir's d orbitals hold 8.16 electrons, and dxy + dx²−y² − (dxz + dyz)/2 − dz² is +0.11, with z along the axis of Vzz. These counts move charge from anions to cations, so they compare only between sites with like neighbours, and to about 0.03 electron. A positive imbalance makes Vzz more positive, but uneven p orbitals, which aren't counted, often outweigh it.", "The isomer shift is against Ir metal, from the density at the nucleus by a straight line that is fitted to the measured shifts of 7 sites. So few sites make the known error itself unsure, and five of them are complex ions, which we calculated in salts of our own choice."]}, "run_times": {"this_property": ["r²SCAN single point with electric field gradients (12 atoms, 672 k-points): 2.5 min on 4 vCPUs (Intel Xeon).", "r²SCAN single point with electric field gradients on a coarser k-mesh as a check (12 atoms, 320 k-points): 42 s on 4 vCPUs (Intel Xeon).", "r²SCAN single point (12 atoms, 320 k-points): 15 s on 16 vCPUs (AMD EPYC).", "Together these used 17 vCPU-minutes."]}}